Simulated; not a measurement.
{"formula": "CaPd2Al3", "space_group": "P6/mmm", "property": "electron–phonon coupling and superconductivity", "method": {"name": "Harmonic phonons and their coupling to the electrons by linear response in r²SCAN, without spin–orbit coupling, and then the isotropic Eliashberg equations, with an assumed μ* of 0.13, the conventional value (arXiv:cond-mat/9604124), which we take at the phonons' root mean square energy", "program": "dft", "known_error": "In our tests on 39 superconductors it gave 0.3 to 5.5 times the measured transition temperature, and typically 1.3 times, on 20 its λ was typically 1.5 times the value inferred from experiment, and a few metals that hardly superconduct, or don't, got transitions of up to 12 K."}, "notes": ["The mesh of phonons stands for a supercell 13 Å wide. The electrons' smearing of 0.4 eV, with which the phonons were calculated, can hide a weak charge-density wave. For the sums over the Fermi surface, the phonons and their coupling were interpolated onto a much denser mesh.", "The anisotropic transition temperature is from equations that let the gap vary over the Fermi surface, and follow the density of states away from the Fermi level.", "With an eighth of the points on the mesh for the Fermi surface, λ comes out within 1%. The full mesh's density of states is within 3% of the converged one. The phonons' own mesh wasn't refined. At q = (0, 0, 0.5) and q = (0.5, 0, 0.5) in the reciprocal axes of the cell that is given, where a distortion would double the primitive cell, the phonons are merely interpolated, so an instability there could be missed.", "A transition temperature of zero means that none was found down to 0.1 K."], "caution": "Some of these results are doubtful; see the notes after them.", "structure": {"cell": {"a": 9.363, "c": 4.236}, "sites": [["Ca", "1a", 0, 0, 0], ["Ca", "2d", "1/3", "2/3", 0.5], ["Pd", "6l", 0.1833, 0.3666, 0], ["Al", "3f", 0.5, 0, 0], ["Al", "6k", 0.3036, 0, 0.5]], "relaxed_in": "r²SCAN", "starting_structure": "a measured one from the Crystallography Open Database"}, "values": {"electron_phonon_coupling_lambda": 0.35, "lambda_by_the_element_that_moves": {"Ca": 0.05, "Pd": 0.14, "Al": 0.16}, "three_lowest_branches_share_of_lambda_percent": 11, "most_strongly_coupled_share_of_the_zone_that_gives_half_of_lambda_percent": 47, "superconducting_temperature_K": 0.0, "superconducting_temperature_at_other_mu_star_K": {"0.10": 0.33, "0.16": 0}, "superconducting_temperature_anisotropic_K": 0.12, "sommerfeld_coefficient_with_phonon_enhancement_mJ_per_K2_per_mol_of_formula_units": 7.3, "states_of_both_spins_at_fermi_level_per_eV_per_atom": 0.38, "plasma_energy_eV": 4.3, "root_mean_square_fermi_speed_1e6_m_per_s": 0.57, "coupling_weighted_logarithmic_mean_phonon_energy_meV": 19, "coupling_weighted_root_mean_square_phonon_energy_meV": 24, "lambda_times_mean_square_phonon_energy_meV2": 200, "phonon_energy_below_which_half_of_lambda_lies_meV": 18, "highest_phonon_energy_meV": 47}, "ground_state": {"method": "r²SCAN", "program": "dft", "energy_above_hull_meV_per_atom": 0, "magnetic_order": "none"}, "notes_on_the_results": {"notes": ["The density of states is averaged over much less than 0.1 eV, and a mean over that range differs from it."]}, "run_times": {"this_property": ["r²SCAN single point, 2 runs (18 atoms): 14 s (54 k-points) and 46 s (324 k-points) on 4 vCPUs (Intel Xeon).", "r²SCAN relaxation (18 atoms, 144 k-points, 2 steps): 12 s on 16 vCPUs (Intel Xeon).", "r²SCAN DFPT electron–phonon coupling with its ground state, Boltzmann resistivity and Eliashberg equations (18 atoms, 324 k-points, 12-point q-mesh, 6,144-point fine k- and q-mesh): 21 min on 60 vCPUs (Intel Xeon).", "Together these used 21 vCPU-hours."]}}